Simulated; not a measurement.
{"formula": "LiSrGdSe3", "space_group": "C2/m", "property": "altermagnetism and spin splitting", "method": {"name": "r²SCAN+rVV10", "program": "dft", "known_error": "Its classing of a given order agreed with a second analysis for all 137 antiferromagnets in our tests, so it is as sure as the calculated order and structure."}, "notes": ["These values belong to the calculated collinear order, which may well not be the real one, and another order would have others.", "The remaining notes are on the crystal's structure and ground state.", "The gap in r²SCAN+rVV10 is typically 20 to 30% too narrow, by our tests.", "r²SCAN+rVV10 can choose the wrong magnetic order, or give one to a crystal that really has none."], "structure": {"cell": {"a": 17.749, "b": 4.133, "c": 8.638, "beta": 104.27}, "sites": [["Li", "4i", 0.0022, 0, 0.7005], ["Sr", "4i", 0.3667, 0, 0.9344], ["Gd", "4i", 0.3339, 0, 0.4105], ["Se", "2a", 0, 0, 0], ["Se", "2d", 0, 0.5, 0.5], ["Se", "4i", 0.1666, 0, 0.3559], ["Se", "4i", 0.1762, 0, 0.8209]], "relaxed_in": "r²SCAN+rVV10", "starting_structure": "a calculated one from the Open Quantum Materials Database"}, "values": {"is_altermagnet": false, "largest_spin_moment_within_a_sphere_μB": 6.98}, "ground_state": {"method": "r²SCAN+rVV10", "program": "dft", "energy_above_hull_meV_per_atom": 10, "magnetic_order": "antiferromagnetic"}, "notes_on_the_results": {"notes": ["In the calculated order, spins are parallel out to 4.13 Å, and opposed in all of the Gd–Gd pairs at 4.22 Å and in all at 5.71 Å. The real crystal's pattern can be another.", "It isn't an altermagnet, since an inversion takes one spin's atoms to the other's, which makes the two spins' bands the same at every k-point. None of the orders that were searched is one."]}}